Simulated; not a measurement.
{"series": "Core levels of the products of the adsorption of the hydrides of C, N, O and F on bare monoclinic HfO₂(001)", "what_changes": "the element", "about": "These values are gathered from the members' own records, and the series may have further members that aren't given here. A pair of members is compared in the methods that have both. The methods disagree on it if two put it in opposite orders, each by more than any stated margin, and it's otherwise too close to tell if one is within that margin. Signs are counted likewise. A percentage is null where the mean size is within the margin. Agreement between methods doesn't show that they're right.", "quantities": [{"quantity": "shift of the named atom's line from the free molecule's, in eV", "methods_and_checks": ["Plane-wave PAW DFT in VASP 6.6.1, as the difference of total energies with and without a core hole, corrected on a surface for the hole's periodic images. Each functional takes the same structure, which r²SCAN+rVV10 in our DFT code relaxed, mostly from a learned potential's proposal. Each element's binding energies are tied to one measured line, so the functionals' agreement on their size shows little, and it's their changes between members that test them. The runs have a frozen core, and on our test molecules r²SCAN's 2p shifts of Al, Si, P and S were on average 6 to 7% larger than all-electron PySCF's, by up to 0.6 eV, and some metals' were off by as large a share or more. A small shift whose initial- and final-state parts nearly cancel can be off by a larger one. A member with unlike atoms of an element gives the sort that its note names. Unless the quantity names an element, that atom can be of another element from one member to the next, as the one that binds comes first. Outside metals each face has its own zero, its vacuum level, so a change of binding energy between faces includes that of their potentials, and spectra wouldn't show it as it stands. Members can differ in their site and coverage, and their own records have the known errors."], "members": [{"member": "H2O", "note": "1s of O in OH, bonded to H, and to 2 Hf of the surface; counted from free H2O's O bonded to 2 H; its sort is unchecked against measurements", "r²SCAN": -2.57, "HSE06": -2.57, "PBEsol": -2.54}, {"member": "HF", "note": "1s of F, bonded to Hf of the surface; counted from free HF's F bonded to H; its sort is unchecked against measurements", "r²SCAN": -3.82, "HSE06": -3.88, "PBEsol": -3.82}], "agreement": {"margin": 0.1, "all methods": {"on_each_member's_sign": {"agree": 2, "disagree": 0}, "on_each_pair's_order": {"agree": 1, "disagree": 0}}, "HSE06 against r²SCAN": {"on_each_member's_sign": {"agree": 2, "disagree": 0}, "on_each_pair's_order": {"agree": 1, "disagree": 0}, "mean_difference": -0.03, "mean_absolute_difference_as_percent_of_the_mean_size": 0.9, "mean_absolute_difference_in_changes_between_members_as_percent_of_their_mean_size": 4.8}, "PBEsol against r²SCAN": {"on_each_member's_sign": {"agree": 2, "disagree": 0}, "on_each_pair's_order": {"agree": 1, "disagree": 0}, "mean_difference": 0.015, "mean_absolute_difference_as_percent_of_the_mean_size": 0.5, "mean_absolute_difference_in_changes_between_members_as_percent_of_their_mean_size": 2.4}}}, {"quantity": "shift from the substrate's own line, of a surface atom that the species has changed, in eV", "methods_and_checks": ["Plane-wave PAW DFT in VASP 6.6.1, as the difference of total energies with and without a core hole, corrected on a surface for the hole's periodic images. Each functional takes the same structure, which r²SCAN+rVV10 in our DFT code relaxed, mostly from a learned potential's proposal. Each element's binding energies are tied to one measured line, so the functionals' agreement on their size shows little, and it's their changes between members that test them. The runs have a frozen core, and on our test molecules r²SCAN's 2p shifts of Al, Si, P and S were on average 6 to 7% larger than all-electron PySCF's, by up to 0.6 eV, and some metals' were off by as large a share or more. A small shift whose initial- and final-state parts nearly cancel can be off by a larger one. A member with unlike atoms of an element gives the sort that its note names. Unless the quantity names an element, that atom can be of another element from one member to the next, as the one that binds comes first. Outside metals each face has its own zero, its vacuum level, so a change of binding energy between faces includes that of their potentials, and spectra wouldn't show it as it stands. Members can differ in their site and coverage, and their own records have the known errors."], "members": [{"member": "H2O", "note": "4f7/2 of surface Hf bonded to 5 O, and to O of the species; its sort is unchecked against measurements", "r²SCAN": -0.09, "HSE06": -0.09, "PBEsol": -0.07}, {"member": "HF", "note": "4f7/2 of surface Hf bonded to 4 O, and to F of the species; its sort is unchecked against measurements", "r²SCAN": 0.0, "HSE06": 0.01, "PBEsol": 0.03}], "agreement": {"margin": 0.1, "all methods": {"on_each_member's_sign": {"agree": 0, "disagree": 0, "too_close_to_tell": 2}, "on_each_pair's_order": {"agree": 0, "disagree": 0, "too_close_to_tell": 1}}, "HSE06 against r²SCAN": {"on_each_member's_sign": {"agree": 0, "disagree": 0, "too_close_to_tell": 2}, "on_each_pair's_order": {"agree": 0, "disagree": 0, "too_close_to_tell": 1}, "mean_difference": 0.005, "mean_absolute_difference_as_percent_of_the_mean_size": null, "mean_absolute_difference_in_changes_between_members_as_percent_of_their_mean_size": null}, "PBEsol against r²SCAN": {"on_each_member's_sign": {"agree": 0, "disagree": 0, "too_close_to_tell": 2}, "on_each_pair's_order": {"agree": 0, "disagree": 0, "too_close_to_tell": 1}, "mean_difference": 0.025, "mean_absolute_difference_as_percent_of_the_mean_size": null, "mean_absolute_difference_in_changes_between_members_as_percent_of_their_mean_size": null}}}]}